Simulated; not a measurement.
{"formula": "CaBi2NiO6", "space_group": "P2_1/c", "property": "refractive index and optical absorption", "method": {"name": "r²SCAN+U by independent particles, moved to HSE06's gap, without excitons, local fields, phonons or spin–orbit coupling", "program": "dft", "known_error": "In our tests on 54 crystals with direct gaps over 1.2 eV, it missed the refractive index measured below the gap by 3% on average, while Abbe numbers were about a quarter too high, and absorption near the edge was often only half the measured."}, "notes": ["If p, d or f levels of Bi form a band edge, spin–orbit coupling mixes them, which can brighten a weak or forbidden transition, though not one that parity forbids.", "The onsets share the error of HSE06's gap. In our tests on eight compounds of Cr, Fe, Co or Ni without moments, HSE06's gap was always wider than the measured one, by 0.5 to 2.3 eV, about as much as it lay above plain r²SCAN's.", "The remaining notes are on the crystal's structure and ground state.", "In a compound of low-spin Fe, Co or Ni without moments, the gap in r²SCAN+U can be too wide as well as too narrow."], "caution": "Some of these results are doubtful; see the notes after them.", "structure": {"cell": {"a": 5.279, "b": 6.143, "c": 9.618, "beta": 123.52}, "sites": [["Ca", "2a", 0, 0, 0], ["Bi", "4e", 0.2081, 0.0677, 0.7208], ["Ni", "2d", 0.5, 0, 0.5], ["O", "4e", 0.1804, 0.16, 0.4842], ["O", "4e", 0.2409, 0.7535, 0.428], ["O", "4e", 0.3653, 0.0644, 0.2777]], "relaxed_in": "r²SCAN+U (U = 2.4 eV on Ni)", "starting_structure": "a calculated one from the Open Quantum Materials Database"}, "values": {"refractive_index_at_long_wavelengths": 2.64, "electronic_permittivity": 6.95, "refractive_index_at_589_nm": 3.09, "refractive_index_at_589_nm_by_polarisation": {"perpendicular to the ab plane": 2.89, "along b": 3.12, "along a": 3.25}, "birefringence_at_long_wavelengths": 0.173, "birefringence_at_589_nm": 0.36, "abbe_number": null, "onset_of_direct_absorption_at_1_per_μm_eV": 2.19, "onset_above_band_gap_eV": 0.22, "onset_of_direct_absorption_at_10_per_μm_eV": 2.42, "direct_absorption_at_589_nm_per_μm": 0.083, "efficiency_of_an_ideal_solar_cell_0.5_μm_thick_by_direct_absorption_percent": 17.0}, "ground_state": {"method": "r²SCAN+U", "program": "dft", "energy_above_hull_meV_per_atom": 106, "magnetic_order": "none"}, "notes_on_the_results": {"notes": ["Every transition is moved up by 0.90 eV, which makes the least direct gap 2.10 eV, as in HSE06. The band gap in HSE06 is 1.97 eV, and without phonons nothing is absorbed between the two.", "The transition across r²SCAN+U's least direct gap, at Γ, is forbidden or nearly so: its Kane energy 2|p|²/m is under 0.01 eV. The first transition at that point whose mean Kane energy is 1 eV or more lies 2.54 eV higher.", "The polarisations' onsets lie close together: their spread, from where one reaches 1 per μm to where all do, is 0.04 eV.", "Up to 9 eV, the mean ε₂, smoothed by 0.1 eV, has peaks of 6.3 at 2.7 eV, 7.1 at 3.7 eV, 6.6 at 5.0 eV and 8.3 at 6.4 eV.", "Light of 589 nm lies above the direct gap, so the index there is the real part of a complex one, which we haven't tested and which can change fast with the wavelength. The mean index rises by 0.5018 from 656 to 486 nm, for an Abbe number of 4.2, which doesn't count, since the crystal absorbs at or near those wavelengths.", "Sunlight (AM1.5G) offers 15.3 mA/cm² above the band gap of 1.97 eV, of which a film 500 nm thick on a mirror, with no reflection at its front, absorbs 11.1 by direct transitions. With only the radiative loss of a perfect absorber with that gap, a film's efficiency would be 17.0%.", "If this gap lies between the filled and the empty d levels of Ni, HSE06 may overstate it, since in pyrite it sets such levels over 1 eV farther apart than GW does (Zhang and Jiang, 2021, Front. Chem. 9, 747972). The onsets would then be too high, and the index too low.", "The remaining notes are on the crystal's structure and ground state.", "Started from a learned potential's guess instead, DFT relaxes the crystal into another form, with space group P2_1/c and 13.22 Å³ per atom, which is 4 meV per atom lower."]}, "run_times": {"this_property": ["HSE06 single point with band energies (20 atoms, 60 k-points, bands at 10 k-points): 47 s on 16 vCPUs (AMD EPYC).", "r²SCAN+U single point with independent-particle optics (20 atoms, 144 k-points, 36-point k-mesh for the optics, 172 bands, k·p interpolation between the k-points): 33 s on 16 vCPUs (AMD EPYC).", "r²SCAN+U single point with independent-particle optics (20 atoms, 144 k-points, 1 k-point for the optics, 46 empty bands): 25 s on 16 vCPUs (AMD EPYC).", "Together these used 28 vCPU-minutes."]}}